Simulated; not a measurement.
{"formula": "UAu2Al2", "space_group": "P4/nmm", "property": "electric field gradients and quadrupole couplings", "method": {"name": "r²SCAN", "program": "dft", "known_error": "These runs use the DFT code's usual PAW data, as the ground state did."}, "notes": ["The gradients are for atoms at rest. Vzz is the tensor's principal value of largest size. A coupling is the size of eQVzz/h, for the isotope's tabulated quadrupole moment Q (Stone, IAEA, INDC(NDS)-0833, 2021). A site's number counts its element's sites in the structure's order.", "Spin–orbit coupling is left out, which can move the gradients at and beside U and Au. In our tests it moved some heavy elements' by next to nothing, and Bi's in Bi₂Se₃ by over half.", "The gradients are those of the magnetic state, whose order, uneven filling of the orbitals or slight distortion can give a site a gradient or an asymmetry that the structure's symmetry forbids. Where it makes a site's atoms differ, the largest is given. An NQR line leaves out the hyperfine field of that order, which would split it.", "The remaining notes are on the crystal's structure and ground state.", "A partly filled 5f shell has several states in r²SCAN, and a calculation can end in one that is up to 0.1 eV per atom above the lowest, with another gap and another ranking of the magnetic orders. In our tests, r²SCAN's volumes for metals with moments on uranium ran from 4% too small to 7% too large.", "DFT can miss strong correlation in the 5f bands of uranium, so the real states at the Fermi level may be quite different.", "r²SCAN can give a metal moments that are too large, or that the real one lacks, and can choose the wrong order."], "caution": "Some of these results are doubtful; see the notes after them.", "structure": {"origin_choice": 2, "cell": {"a": 4.342, "c": 10.564}, "sites": [["U", "2c", 0.25, 0.25, 0.2478], ["Au", "2a", 0.75, 0.25, 0], ["Au", "2c", 0.25, 0.25, 0.6316], ["Al", "2b", 0.75, 0.25, 0.5], ["Al", "2c", 0.25, 0.25, 0.8672]], "relaxed_in": "r²SCAN", "starting_structure": "a calculated one from the Materials Project"}, "values": {"sites": {"U": {"Vzz_1e21_V_per_m2": null}, "Au1": {"Vzz_1e21_V_per_m2": -18.3, "asymmetry": 0.17, "Vzz_axis": "along c", "isotope": "197Au", "quadrupole_coupling_size_MHz": 242, "highest_NQR_line_MHz": 121}, "Au2": {"Vzz_1e21_V_per_m2": 7.25, "asymmetry": 0.05, "Vzz_axis": "along c (towards a neighbouring Al)", "isotope": "197Au", "quadrupole_coupling_size_MHz": 95.9, "highest_NQR_line_MHz": 47.9}, "Al1": {"Vzz_1e21_V_per_m2": -0.78, "asymmetry": 0.15, "isotope": "27Al", "quadrupole_coupling_size_MHz": 2.78, "highest_NQR_line_MHz": 0.83}, "Al2": {"Vzz_1e21_V_per_m2": -0.12, "asymmetry": 0.81, "isotope": "27Al", "quadrupole_coupling_size_MHz": 0.428, "highest_NQR_line_MHz": 0.117}}}, "ground_state": {"method": "r²SCAN", "program": "dft", "energy_above_hull_meV_per_atom": 0, "magnetic_order": "antiferromagnetic"}, "notes_on_the_results": {"notes": ["In 10²¹ V/m², Vzz comes out as +19.8 (asymmetry 0.14) at U. That isn't given as a value, since the f shell may be partly filled, and this calculation can't be relied on for which of its orbitals are filled.", "By Löwdin's projections in the DFT code, Au1's d orbitals hold 9.57 electrons, and dxy + dx²−y² − (dxz + dyz)/2 − dz² is +0.04, with z along the axis of Vzz; Au2's d orbitals hold 9.49 electrons, and dxy + dx²−y² − (dxz + dyz)/2 − dz² is 0.00, with z along the axis of Vzz. These counts move charge from anions to cations, so they compare only between sites with like neighbours, and to about 0.03 electron. A positive imbalance makes Vzz more positive, but uneven p orbitals, which aren't counted, often outweigh it.", "The gradient at Au1 and Au2 is less sure than the known error says. Those of linear gold(I) were 11 to 38% too small, and those of square-planar gold(III) up to 1.9 mm/s off, most of all where the measured one is near zero.", "At Al1 and Al2, a coarser mesh of k-points may change the gradient by up to a quarter, or by 0.04 × 10²¹ V/m² where it is small.", "Where the asymmetry is near 1, Vzz's sign and axis say little.", "The remaining notes are on the crystal's structure and ground state.", "The ground state's moments on uranium are the spins alone, without the orbital moments that spin–orbit coupling brings. The real moments on uranium, and their order, may be quite different, and in many such metals they vanish.", "In its magnetic order, a distortion strains the crystal by up to 0.5% and shifts atoms by up to 0.02 Å, which is averaged out in the structure that is given."]}, "run_times": {"this_property": ["r²SCAN single point with electric field gradients (20 atoms, 480 k-points, spin-polarised): 4.2 min on 16 vCPUs (Intel Xeon).", "r²SCAN single point with electric field gradients on a coarser k-mesh as a check (20 atoms, 216 k-points, spin-polarised): 4.0 min on 16 vCPUs (Intel Xeon).", "r²SCAN single point (20 atoms, 216 k-points, spin-polarised): 2.3 min on 16 vCPUs (AMD EPYC).", "Together these used 2.8 vCPU-hours."]}}